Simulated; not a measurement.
{"formula": "Y2MgTe4", "space_group": "Fd-3m", "property": "phonon spectrum", "method": {"name": "harmonic phonons by finite displacements in r²SCAN+rVV10", "program": "The DFT code for the forces and phonopy 4.13 for the interpolation, with our own scripts for the force constants and sums", "known_error": "In our tests of r²SCAN on insulators without moments, the highest optical frequency at Γ, without any longitudinal shift, was typically 1.3% from the measured one (91 crystals) and the entropy at 298 K 1.2% (62), with nine in ten within about 6 and 4%, but one soft polar mode was 30% too low."}, "notes": ["The force constants are from frozen waves at 3 distinct wavevectors, on a superlattice that is at least 17 Å across.", "The LO–TO splitting is from Born charges and ε∞ found by perturbation theory with r²SCAN.", "The optical frequencies at Γ are without the shift of the longitudinal modes.", "The sums over the modes are given whether or not the crystal survives to each temperature, and leave out anharmonicity and thermal expansion.", "An instability between the calculated wavevectors could be missed, as could a weak one to a uniform strain.", "The Debye temperature is that of a Debye spectrum with the same mean frequency, and can lie far from the usual one, which rests on the sound waves.", "The dispersion's lines are in the reciprocal axes of the conventional cell, and run from Γ up to the wave that doubles the primitive cell. A point with * is interpolated, which is least sure for the lowest branches, and can make a real mode imaginary. At ζ = 0 the longitudinal modes have their shift for that direction.", "The values leave out spin–orbit coupling.", "The remaining notes are on the crystal's structure and ground state.", "Without spin–orbit coupling, a narrow gap in r²SCAN+rVV10 of a compound of Sb, Te, Hg or Tl can be too wide as well as too narrow.", "With spin–orbit coupling a gap in r²SCAN+rVV10 is usually too narrow, so it needn't be nearer the real one than the gap without."], "structure": {"origin_choice": 2, "cell": {"a": 12.484}, "sites": [["Y", "16c", 0, 0, 0], ["Mg", "8b", 0.375, 0.375, 0.375], ["Te", "32e", 0.246, 0.246, 0.246]], "relaxed_in": "r²SCAN+rVV10", "starting_structure": "a calculated one, made by putting other elements into a structure from the Materials Project or the Crystallography Open Database and relaxing it with the learned potential PET-OMat"}, "values": {"has_imaginary_modes": false, "highest_frequency_cm-1": 256, "optical_frequencies_at_gamma_cm-1": [40, 40, 40, 56, 56, 56, 62, 62, 87, 87, 87, 89, 89, 95, 95, 95, 112, 112, 112, 122, 135, 135, 135, 136, 136, 136, 143, 143, 148, 187, 187, 187, 197, 232, 232, 232, 235, 235, 235], "highest_longitudinal_frequency_at_gamma_cm-1": 256, "frequencies_at_zone_boundary_cm-1": {"L": [27, 27, 36, 42, 42, 56, 56, 61, 61, 70, 72, 77, 88, 88, 90, 94, 94, 98, 98, 108, 109, 109, 122, 131, 135, 136, 136, 142, 142, 155, 155, 171, 171, 175, 178, 201, 230, 230, 231, 231, 235, 254], "X": [34, 34, 43, 43, 54, 54, 60, 60, 61, 61, 82, 82, 88, 88, 92, 92, 98, 98, 102, 102, 106, 106, 120, 120, 136, 136, 140, 140, 156, 156, 166, 166, 173, 173, 179, 179, 226, 226, 231, 231, 247, 247]}, "dispersion_cm-1": {"(ζ, 0, 0)": {"ζ = 0": [0, 0, 0, 40, 40, 40, 56, 56, 57, 62, 62, 87, 87, 87, 89, 89, 95, 95, 95, 112, 112, 112, 122, 135, 135, 136, 136, 136, 143, 143, 148, 159, 187, 187, 196, 197, 232, 232, 235, 235, 235, 256], "ζ = 1/2*": [25, 25, 41, 41, 42, 45, 57, 59, 59, 60, 66, 88, 88, 91, 91, 93, 94, 94, 94, 108, 108, 109, 125, 133, 136, 136, 138, 142, 145, 145, 148, 165, 182, 182, 189, 190, 230, 230, 232, 232, 239, 254], "ζ = 1": [34, 34, 43, 43, 54, 54, 60, 60, 61, 61, 82, 82, 88, 88, 92, 92, 98, 98, 102, 102, 106, 106, 120, 120, 136, 136, 140, 140, 156, 156, 166, 166, 173, 173, 179, 179, 226, 226, 231, 231, 247, 247]}, "(ζ, ζ, 0)": {"ζ = 0": [0, 0, 0, 40, 40, 40, 56, 56, 57, 62, 62, 87, 87, 87, 89, 89, 95, 95, 95, 112, 112, 112, 122, 135, 135, 136, 136, 136, 143, 143, 148, 159, 187, 187, 196, 197, 232, 232, 235, 235, 235, 256], "ζ = 1/2*": [26, 36, 41, 41, 44, 53, 55, 58, 62, 64, 69, 82, 89, 90, 91, 93, 94, 98, 99, 102, 107, 109, 126, 126, 135, 137, 141, 141, 147, 148, 154, 170, 171, 178, 183, 194, 229, 231, 232, 233, 236, 251], "ζ = 1": [34, 34, 43, 43, 54, 54, 60, 60, 61, 61, 82, 82, 88, 88, 92, 92, 98, 98, 102, 102, 106, 106, 120, 120, 136, 136, 140, 140, 156, 156, 166, 166, 173, 173, 179, 179, 226, 226, 231, 231, 247, 247]}, "(ζ, ζ, ζ)": {"ζ = 0": [0, 0, 0, 40, 40, 40, 56, 56, 57, 62, 62, 87, 87, 87, 89, 89, 95, 95, 95, 112, 112, 112, 122, 135, 135, 136, 136, 136, 143, 143, 148, 159, 187, 187, 196, 197, 232, 232, 235, 235, 235, 256], "ζ = 1/4*": [18, 18, 38, 42, 42, 43, 58, 58, 59, 59, 66, 88, 88, 89, 89, 91, 91, 97, 97, 107, 110, 110, 126, 135, 135, 136, 136, 141, 141, 145, 145, 166, 181, 181, 190, 199, 231, 231, 233, 233, 235, 255], "ζ = 1/2": [27, 27, 36, 42, 42, 56, 56, 61, 61, 70, 72, 77, 88, 88, 90, 94, 94, 98, 98, 108, 109, 109, 122, 131, 135, 136, 136, 142, 142, 155, 155, 171, 171, 175, 178, 201, 230, 230, 231, 231, 235, 254]}}, "density_of_states": {"bin_width_cm-1": 20, "percent_of_modes": [0, 5, 14, 8, 18, 8, 12, 9, 8, 4, 0, 11, 3]}, "mean_frequency_cm-1": 123, "mean_frequency_by_element_cm-1": {"Y": 131, "Mg": 214, "Te": 97}, "debye_temperature_of_the_mean_frequency_K": 236, "widest_gap_cm-1": 25, "branch_groups": [{"branches": 22, "range_cm-1": [0, 112], "kinetic_energy_percent": {"Te": 82, "Y": 15}}, {"branches": 14, "range_cm-1": [120, 201], "kinetic_energy_percent": {"Y": 62, "Te": 38}}, {"branches": 6, "range_cm-1": [226, 256], "kinetic_energy_percent": {"Mg": 86, "Te": 12}}], "zero_point_energy_meV_per_atom": 22.9, "vibrational_free_energy_meV_per_atom": {"50 K": 22, "100 K": 15, "200 K": -12, "298 K": -50, "600 K": -212, "1000 K": -486}, "vibrational_entropy_J_per_K_mol_atoms": {"50 K": 7.3, "100 K": 17.9, "200 K": 32.7, "298 K": 42.1, "600 K": 59.3, "1000 K": 71.9}, "isochoric_heat_capacity_J_per_K_mol_atoms": {"50 K": 11.3, "100 K": 18.9, "200 K": 23.1, "298 K": 24.1, "600 K": 24.7, "1000 K": 24.9}, "isochoric_specific_heat_at_298_K_J_per_g_K": 0.236, "mean_on_site_force_constant_N_per_m": {"Y": 103, "Mg": 70, "Te": 85}, "rms_displacement_along_one_axis_at_298_K_Å": {"Y": 0.12, "Mg": 0.126, "Te": 0.119}, "rms_displacement_along_one_axis_at_0_K_Å": {"Y": 0.044, "Mg": 0.062, "Te": 0.042}}, "ground_state": {"method": "r²SCAN+rVV10", "program": "dft", "energy_above_hull_meV_per_atom": 12, "magnetic_order": "none"}, "notes_on_the_results": {"notes": ["The zone's boundary is listed only where a wave doubles the cell. The softest mode there has 72% of its kinetic energy on Te and 26% on Y, and moves the atoms mostly across the wavevector. Te moves furthest."]}, "run_times": {"this_property": ["r²SCAN+rVV10 single point (14 atoms, 4×4×4 k-mesh): 15 s on 4 vCPUs (AMD EPYC).", "r²SCAN+rVV10 single point, 14 runs: from 13 s (14 atoms, 4×4×4 k-mesh) to 49 s (28 atoms, 32 k-points) on 16 vCPUs (AMD EPYC), summing to 7.4 min.", "r²SCAN DFPT permittivity and Born charges with their ground state (14 atoms, 4×4×4 k-mesh, further k-points of its own for the field's response): 71 s on 4 vCPUs (Intel Xeon 6975P-C).", "phonopy, phonon spectrum and thermal properties from given force constants (14 atoms): 2 s on 4 vCPUs (AMD EPYC).", "phonopy, phonon density of states from given force constants (14 atoms): 3 s on 4 vCPUs (AMD EPYC).", "phonopy, phonon dispersion from given force constants (14 atoms): 2 s on 4 vCPUs (AMD EPYC).", "Together these used 2.1 vCPU-hours."]}}